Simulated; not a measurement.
{"formula": "NbRh2Zn", "space_group": "Pmmn", "property": "orbital make-up of the electronic states", "method": {"name": "r²SCAN, with Löwdin's projections of the states", "program": "our DFT code", "known_error": "In our tests on 61 crystals, our DFT code and VASP agreed within 0.05 eV on a centre and 1 point on a share nine times in ten, but another choice of orbitals often changes a share by 10 to 60% of itself, and typically moves a centre by 0.1 eV, or by 0.3 for an early metal's d and 0.7 for a metal's p."}, "notes": ["Our DFT code projects the states on free atoms' orbitals, made orthogonal by Löwdin's method, and our own script averages over energy, so counts and shares are approximate.", "A shell's centre is the mean energy of the middle 80% of its filled states, over all its element's atoms, and its marks are the means around their 10% and 90% points. Its count includes its share of the bonds, so a formally empty shell has one too.", "In our tests against measurement (in arXiv:1505.05245 and arXiv:2007.11150), r²SCAN put the d states of Zn and Cd 1.6 to 3.2 eV too high.", "Energies are from the Fermi level, and states are counted down to −12 eV, or −17 for Nb 4d and Zn 3d. A shell may have gaps between its marks, so its centre is a mean and needn't be a level. Weight in a distant band can pull a mark far out, and the centre too.", "Densities of states are of both spins, and are converged to about 5%, except beside narrow peaks and in dips. Those at the Fermi level are averaged over about 0.1 eV, so beside a steep edge they take in its tail.", "The rest of the states lies in shells that aren't named, such as most elements' outer s, or in no orbital, as between the atoms. Most metals' empty p shells aren't projected on, so their neighbours' counts and shares take in part of that weight."], "caution": "The crystal's structure or ground state is in some doubt; see the notes after the results.", "values": {"filled_shells": {"Nb 4d": {"electrons_per_atom": 4.2, "centre_eV": -3.07, "lower_mark_eV": -5.7, "upper_mark_eV": -0.6}, "Rh 4d": {"electrons_per_atom": 8.4, "centre_eV": -2.97, "lower_mark_eV": -4.9, "upper_mark_eV": -1.2}, "Zn 3d": {"electrons_per_atom": 9.9, "centre_eV": -7.42, "lower_mark_eV": -7.5, "upper_mark_eV": -6.8}}, "states_at_the_fermi_level_per_eV_per_atom": 0.57, "mean_states_per_eV_per_atom_in_ranges_from_the_fermi_level": {"−1.5 to 0 eV": 0.69, "−0.3 to 0 eV": 0.62, "0 to 0.3 eV": 0.48, "0 to 1.5 eV": 0.64}, "shares_at_the_fermi_level_percent": {"Rh 4d": 44, "Nb 4d": 36, "Zn 3d": 1, "the rest": 19}, "states_at_the_fermi_level_per_eV_per_atom_of_its_element": {"Nb 4d": 0.83, "Rh 4d": 0.5, "Zn 3d": 0.016}}, "structure": {"origin_choice": 2, "cell": {"a": 4.467, "b": 5.716, "c": 4.562}, "sites": [["Nb", "2a", 0.25, 0.25, 0.1851], ["Rh", "4e", 0.25, 0.0031, 0.6969], ["Zn", "2b", 0.25, 0.75, 0.2074]], "relaxed_in": "r²SCAN", "starting_structure": "a calculated one from the Open Quantum Materials Database"}, "ground_state": {"method": "r²SCAN", "program": "our DFT code", "energy_above_hull_meV_per_atom": 46, "magnetic_order": "none"}, "notes_on_the_results": {"notes": ["Within 1.5 eV of the Fermi level the density of states, per eV and atom and averaged over about 0.1 eV, is highest (1.31) at −1.30 eV. Within 1.5 eV of the Fermi level it is lowest (0.31) at −0.60 eV.", "The remaining notes are on the crystal's structure and ground state.", "The crystal lies 46 meV per atom above another structure of this formula, one from OQMD in space group I4/mmm."]}, "run_times": {"this_property": ["Our DFT code, r²SCAN single point with density of states (8 atoms, 384 k-points, 2,700-point k-mesh for the density of states): 16 s on 16 vCPUs (AMD EPYC)."]}}